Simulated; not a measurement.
{"formula": "MgPtP", "space_group": "Pmc2_1", "property": "electric field gradients and quadrupole couplings", "method": {"name": "r²SCAN", "program": "dft", "known_error": "In our tests on 74 crystals, 83 quadrupole couplings of various elements lay typically 10% from the measured ones, and within 25% four times in five, though small ones can be far off."}, "notes": ["The gradients are for atoms at rest. Vzz is the tensor's principal value of largest size. A coupling is the size of eQVzz/h, for the isotope's tabulated quadrupole moment Q (Stone, IAEA, INDC(NDS)-0833, 2021). A site's number counts its element's sites in the structure's order.", "Spin–orbit coupling is left out, which can move the gradients at and beside Pt. In our tests it moved some heavy elements' by next to nothing, and Bi's in Bi₂Se₃ by over half."], "caution": "Some of these results are doubtful; see the notes after them.", "values": {"sites": {"Mg1": {"Vzz_1e21_V_per_m2": -0.63, "asymmetry": 0.45, "Vzz_axis": "along a", "isotope": "25Mg", "quadrupole_coupling_size_MHz": 3.03, "highest_NQR_line_MHz": 0.877}, "Mg2": {"Vzz_1e21_V_per_m2": 0.7, "asymmetry": 0.81, "Vzz_axis": "at 68° to its shortest bond (to P)", "isotope": "25Mg", "quadrupole_coupling_size_MHz": 3.35, "highest_NQR_line_MHz": 0.915}, "Pt1": {"Vzz_1e21_V_per_m2": null}, "Pt2": {"Vzz_1e21_V_per_m2": null}, "P1": {"Vzz_1e21_V_per_m2": -3.65, "asymmetry": 0.35}, "P2": {"Vzz_1e21_V_per_m2": 4.37, "asymmetry": 0.5}}}, "structure": {"cell": {"a": 3.933, "b": 8.259, "c": 6.287}, "sites": [["Mg", "2a", 0, 0.0829, 0], ["Mg", "2a", 0, 0.361, 0.4299], ["Pt", "2b", 0.5, 0.1593, 0.6853], ["Pt", "2b", 0.5, 0.3222, 0.0701], ["P", "2b", 0.5, 0.109, 0.3161], ["P", "2b", 0.5, 0.4337, 0.7364]], "relaxed_in": "r²SCAN", "starting_structure": "a guess, made by putting other elements into another crystal's structure, and relaxing or resizing it with learned potentials"}, "ground_state": {"method": "r²SCAN", "program": "dft", "energy_above_hull_meV_per_atom": 54, "magnetic_order": "none"}, "notes_on_the_results": {"notes": ["In 10²¹ V/m², Vzz comes out as +19.4 (asymmetry 0.16) at Pt1 and +21.3 (asymmetry 0.17) at Pt2. That isn't given as a value, since it's what is left of large parts that cancel, on which our codes have disagreed.", "At P1 and P2, a coarser mesh of k-points may change the gradient by up to a quarter, or by 0.04 × 10²¹ V/m² where it is small.", "Where the asymmetry is near 1, Vzz's sign and axis say little."]}, "run_times": {"this_property": ["r²SCAN single point with electric field gradients (12 atoms, 936 k-points): 36 s on 16 vCPUs (Intel Xeon).", "r²SCAN single point with electric field gradients (12 atoms, 432 k-points): 62 s on 4 vCPUs (Intel Xeon).", "Together these used 14 vCPU-minutes."]}}